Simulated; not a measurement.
{"formula": "KCuPaTe3", "space_group": "Cmcm", "property": "electric field gradients and quadrupole couplings", "method": {"name": "r²SCAN+rVV10", "program": "dft", "known_error": "In our tests on 74 crystals, none a known magnet or with a U, 83 quadrupole couplings lay typically 10% from the measured ones, but small ones can be far off, and in four salts with nearly degenerate d orbitals Fe's Mössbauer splittings were mostly 1.6 to 3 times too large."}, "notes": ["The gradients are for atoms at rest. Vzz is the tensor's principal value of largest size. A coupling is the size of eQVzz/h, for the isotope's tabulated quadrupole moment Q (Stone, IAEA, INDC(NDS)-0833, 2021). A site's number counts its element's sites in the structure's order.", "Spin–orbit coupling is left out, which can move the gradients at and beside Pa and Te. In our tests it moved some heavy elements' by next to nothing, and Bi's in Bi₂Se₃ by over half.", "The gradients are those of the magnetic state, whose order, uneven filling of the orbitals or slight distortion can give a site a gradient or an asymmetry that the structure's symmetry forbids. Where it makes a site's atoms differ, the largest is given. An NQR line leaves out the hyperfine field of that order, which would split it.", "The remaining notes are on the crystal's structure and ground state.", "Few compounds of Pa have been made, so a missing competing phase is likelier than usual.", "A partly filled 5f shell has several states in r²SCAN, and a calculation can end in one that is up to 0.1 eV per atom above the lowest, with another gap and another ranking of the magnetic orders.", "With moments on an open 5f shell, the gap in r²SCAN+rVV10 was typically one to two thirds of HSE06's in our tests, both without spin–orbit coupling, which may narrow them.", "With spin–orbit coupling a gap in r²SCAN+rVV10 is usually too narrow, so it needn't be nearer the real one than the gap without.", "r²SCAN+rVV10 can choose the wrong magnetic order, or give one to a crystal that really has none."], "caution": "Some of these results are doubtful; see the notes after them.", "structure": {"cell": {"a": 4.368, "b": 15.289, "c": 11.462}, "sites": [["K", "4c", 0, 0.2518, 0.25], ["Cu", "4c", 0, 0.5314, 0.25], ["Pa", "4a", 0, 0, 0], ["Te", "4c", 0, 0.9302, 0.25], ["Te", "8f", 0, 0.3664, 0.566]], "relaxed_in": "r²SCAN+rVV10", "starting_structure": "a calculated one from the Alexandria database"}, "values": {"sites": {"K": {"Vzz_1e21_V_per_m2": 0.34, "asymmetry": 0.2, "isotope": "39K", "quadrupole_coupling_size_MHz": 0.49, "highest_NQR_line_MHz": 0.246}, "Cu": {"Vzz_1e21_V_per_m2": -0.26, "asymmetry": 0.25, "Vzz_axis": "along a", "isotope": "63Cu", "quadrupole_coupling_size_MHz": 1.36, "highest_NQR_line_MHz": 0.689}, "Pa": {"Vzz_1e21_V_per_m2": null}, "Te1": {"Vzz_1e21_V_per_m2": 12.9, "asymmetry": 0.69}, "Te2": {"Vzz_1e21_V_per_m2": 15.8, "asymmetry": 0.01}}}, "ground_state": {"method": "r²SCAN+rVV10", "program": "dft", "energy_above_hull_meV_per_atom": 0, "magnetic_order": "antiferromagnetic"}, "notes_on_the_results": {"notes": ["In 10²¹ V/m², Vzz comes out as +2.83 (asymmetry 0.82) at Pa. That isn't given as a value, since the f shell may be partly filled, and this calculation can't be relied on for which of its orbitals are filled.", "By Löwdin's projections, Cu's d orbitals hold 9.81 electrons, and dxy + dx²−y² − (dxz + dyz)/2 − dz² is −0.02, with z along the axis of Vzz. These counts move charge from anions to cations, so they compare only between sites with like neighbours, and to about 0.03 electron. A positive imbalance makes Vzz more positive, but uneven p orbitals, which aren't counted, often outweigh it.", "Where the asymmetry is near 1, Vzz's sign and axis say little.", "The remaining notes are on the crystal's structure and ground state.", "The ground state's moments on protactinium are the spins alone, without the orbital moments that spin–orbit coupling brings. The real moments on protactinium, and their order, may be quite different, or they may vanish.", "The ground state's band edges weren't searched for again with spin–orbit coupling, so its gap with that may be too wide."]}, "run_times": {"this_property": ["r²SCAN+rVV10 single point with electric field gradients (24 atoms, 60 k-points, spin-polarised): 9.6 min on 16 vCPUs (Intel Xeon).", "r²SCAN+rVV10 single point (24 atoms, 60 k-points, spin-polarised): 12 min on 16 vCPUs (Intel Xeon).", "Together these used 5.7 vCPU-hours."]}}